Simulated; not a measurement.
{"formula": "FeNi5", "space_group": "C2/m", "property": "magnetic ground state among collinear orders", "method": {"name": "r²SCAN", "program": "dft", "known_error": "On metals of V to Ni other than oxides and halides in our tests, it told rightly whether a magnet has a net moment or is an antiferromagnet in 82 of 96, made strong magnets' net moments 14% too large on average, and gave moments to 13 of 22 that have no magnetic order. Its competing phases and elements may have used one too. Put on one zero, their energies agreed within 0.13 meV per atom in nine of ten, but about one magnetic run in fifty ended in another state."}, "notes": ["The moments are spins alone, and a site's is that within a sphere whose radius is about 0.4 of its atom's shortest bond.", "A label such as Ni1 counts that element's sites, in the structure's order.", "Moments that are too large can reverse the polarisation's sign, as they do in iron.", "r²SCAN puts the magnetic metals Cr, Fe and Co too low in energy beside many of their compounds, so one that has been made can seem unstable, most of all where that element is among its competing phases.", "In our tests r²SCAN made most magnetic metals' net moments too large, a few by over half. A weak moment can be several times too large, and even a large one may not be real."], "caution": "Some of these results are doubtful; see the notes after them.", "values": {"magnetic_order": "ferromagnetic", "kind_of_order_is_decided_in_this_method": true, "net_moment_μB_per_formula_unit": 6.47, "magnetisation_T": 1.17, "site_moments_μB": {"Fe": 3.11, "Ni1": 0.82, "Ni2": 0.71, "Ni3": 0.78}, "spin_polarisation_at_fermi_level_percent": -65, "list_of_orders": [{"order": "parallel spins", "energy_meV_per_magnetic_atom": 0}, {"order": "spins opposed in none of the Fe–Fe pairs at 4.28 Å and half at 4.30 Å", "energy_meV_per_magnetic_atom": 37}, {"order": "spins opposed in none of the Fe–Fe pairs at 4.28 Å and all at 4.30 Å", "energy_meV_per_magnetic_atom": 70}, {"order": "spins opposed in half of the Fe–Fe pairs at 4.28 Å and none at 4.30 Å", "energy_meV_per_magnetic_atom": 76}, {"order": "spins opposed in all of the Fe–Fe pairs at 4.28 Å and half at 4.30 Å", "energy_meV_per_magnetic_atom": 94}]}, "structure": {"cell": {"a": 4.278, "b": 7.452, "c": 4.275, "beta": 109.16}, "sites": [["Fe", "2a", 0, 0, 0], ["Ni", "2d", 0, 0.5, 0.5], ["Ni", "4g", 0, 0.3342, 0], ["Ni", "4h", 0, 0.1685, 0.5]], "relaxed_in": "r²SCAN", "starting_structure": "a calculated one from the Alexandria database"}, "ground_state": {"method": "r²SCAN", "program": "dft", "energy_above_hull_meV_per_atom": 30}, "notes_on_the_results": {"notes": ["By their coarse meshes of k-points, the list's energies can be several meV off.", "The polarisation is averaged over about 0.1 eV, and is negative since it favours the minority spin.", "Another structure of this formula, one from Alexandria in space group Cmmm, lies 28 meV per atom below the crystal.", "This is the lowest state found from ten collinear starts. The list's distances and energies, per Fe or Ni atom, are from rougher runs with fewer k-points, on the structure relaxed from parallel spins. With the two compared states relaxed and with the full k-points, the best other state of short period lies 68 meV per Fe or Ni atom higher. An order that turns over less often, as with two layers up and two down, lies closer to parallel spins, at +37 meV per Fe or Ni atom in the rougher runs, but isn't counted as the best other state. The list leaves out further states, from +84 up."]}}